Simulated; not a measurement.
{"formula": "HfTa2AlC2", "space_group": "P6_3/mmc", "property": "Bader charges", "method": {"name": "r²SCAN, with Bader's analysis of the density", "program": "our DFT code", "known_error": "In our tests on over 100 crystals, our DFT code's and VASP's mean charges of an element differed by 0.01 e in the median, and by about 0.3 e at most, in perchlorates, where our DFT code's match a calculation with all the electrons."}, "notes": ["A Bader charge is not an oxidation state: in a salt it's usually smaller, and in an alloy it also counts how the atoms share the space.", "Our own script averages the atoms' charges, and gives any maximum of the density on a bond between two like atoms of a non-metal or metalloid to those atoms.", "Electrons between the atoms, as in an electride, count as an atom's unless the density has a maximum there.", "The values leave out spin–orbit coupling."], "structure": {"cell": {"a": 3.146, "c": 19.189}, "sites": [["Hf", "2a", 0, 0, 0], ["Ta", "4f", "1/3", "2/3", 0.1356], ["Al", "2b", 0, 0, 0.25], ["C", "4f", "1/3", "2/3", 0.5733]], "relaxed_in": "r²SCAN", "starting_structure": "a calculated one, made by putting other elements into a structure from the Materials Project or the Crystallography Open Database and relaxing it with the learned potential PET-OMat"}, "values": {"mean_charges_e": {"Hf": 1.94, "Ta": 1.1, "Al": -0.13, "C": -2.01}, "mean_basin_volumes_Å3": {"Hf": 10.8, "Ta": 15.3, "Al": 16.8, "C": 12.0}}, "ground_state": {"method": "r²SCAN", "program": "our DFT code", "energy_above_hull_meV_per_atom": 2, "magnetic_order": "none"}, "run_times": {"this_property": ["Our DFT code, r²SCAN single point with Bader charges (12 atoms, 768 k-points): 33 s on 4 vCPUs (AMD EPYC)."]}}